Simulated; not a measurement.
{"case": "Se in place of Ge or Si at the interface of CoSi₂(001) on Si₀.₅Ge₀.₅(001)", "method": "The results below are calculated by density functional theory, and not measured. Each follows the name of its functional. The learned potential PET-MAD relaxed 291 starting structures. From its lowest and displacements of the best, r²SCAN in our DFT code (PAW, 500 eV, Gaussian smearing of 0.1 eV) relaxed 19 to 0.02 eV/Å on a shifted 3×3 k-mesh, and gave the listed sites' values on 5×5. The slab has a dipole correction. Its two ends are held, at the distance that PET-MAD's relaxation or else the clean cell gave, unless r²SCAN's stress across it was over 0.3 GPa and so reset that. HSE06, also in our DFT code, ran on the whole cell at r²SCAN's structures. Its value is its difference from r²SCAN on 3×3, added to r²SCAN's. Taking that on 2×2 instead moves the energies and shifts that are given by up to 0.10 eV. For 3 of HSE06's sites our DFT code warned that a state with a gap or unpaired electrons might lie lower, which wasn't pursued. Band edges are the bulk crystal's in the same functional, placed in the cell by the potential at its atoms. For the lower density, only each region's lowest site, and any undistorted rival of a distorted one, were relaxed again by r²SCAN in a wider cell, with spin where they had it and values on 3×3. The meshes leave a change of under about 0.03 eV between the densities unresolved. A site has spin only where a moment is given. Nothing has spin–orbit coupling.", "check_against_measurements": "This method failed its check against measurements: r²SCAN missed 14 segregation and partition energies at silicides and germanides by 0.46 eV (root mean square), against 0.28 eV for guessing zero, though nearly all of those rest on one study each and about half weren't at equilibrium. Its shifts at the lowest site missed 22 measured changes in the effective barrier, mostly at unknown densities of dopant, by 0.26 eV, against 0.29 eV for guessing no change, and had the right sign for only 11 of the 15 that were 0.1 eV or more. No measurement tested the segregation energy from the semiconductor's interior, which site is lowest, the barriers themselves, or any value in HSE06 or at the lower density.", "numerical_checks": "In 24 cases at contacts, r²SCAN single points in VASP came within 0.08 eV of our DFT code's for one segregation energy each and any shift, and a finer k-mesh moved those by up to 0.04 eV. A longer search found no lower site for that energy but for a form of Se in Si that only a dense sheet can take. A slab thinner by a fifth moved four dopants' energies at one contact by up to 0.07 eV from the semiconductor's interior and 0.13 eV from the metal's.", "limits": "This is one ordered interface at 0 K, with one dopant atom in each cell. It has no steps, dislocations, vacancies, clusters or second phases, which can dominate a real sample, and nothing tests whether so much of the dopant would dissolve.", "interface": "Calculated figures here are r²SCAN's, unless another method is named. CoSi₂ (fluorite type, space group Fm-3m, with a = 5.32 Å before straining) is laid with its (001) face on Si₀.₅Ge₀.₅(001), and its [1 0 0] direction along the semiconductor's [1 0 0]. The semiconductor has r²SCAN's own lattice, and the contact is strained to fit it, by +4.4% both along that direction and across it. That leaves it under a mean tension of 6.9 GPa, which a relaxed film lacks. That stress lowers a dopant's energy inside the contact by about 0.21 eV for each 5 Å³ that it adds, and does the opposite for one that shrinks the crystal. The SiGe is an ordered stand-in for the random alloy, in which every atom has two Si and two Ge neighbours. The Si₀.₅Ge₀.₅ ends in a plane of 2 Si and 2 Ge. The next plane has 2 Si, and the one over it 8 Si. At the interface, 2 Si lie off the contact's own sites, and are counted with it. The bonds from the semiconductor to the contact, up to 1.2 times the sum of the covalent radii, are 4 Si–Si of 2.29 to 2.39 Å and 4 Ge–Si of 2.34 to 2.42 Å. The slab has 29 Å of the semiconductor under 14 Å of the contact. The contact's far face is held on the strained crystal's sites, and is bare. Hydrogen closes every bond of the semiconductor's far face. The learned potential PET-MAD searched over where each crystal ends and how the two lie, with single atoms of Co and Si added or removed, and r²SCAN relaxed 10 of its lowest structures. The lowest of those was taken. Short anneals with that potential then found no lower arrangement of the same atoms. The search may have missed a lower structure, and kept only abrupt ones, so any mixing or further reaction of the two crystals is left out. The structure wasn't compared with a measured one.", "definitions": "The segregation energy is that of the cell with Se on the lowest site found at the interface, less that with it on the lowest found in one side's interior, both in place of Ge or Si. It is negative where the dopant prefers the interface, which reaches from about 3.9 Å under the boundary to 3.8 Å over it. The boundary is the height at which Si₀.₅Ge₀.₅, below, meets CoSi₂. The energies in sites count from that lowest site at the interface. Every cell is neutral and has one dopant, so in an interior too the dopants form a sheet. Its carriers can pass to the other side, 1 to 2 nm away, so that reference isn't a bulk crystal's at a set Fermi level. The shift is the doped cell's barrier for electrons less the clean cell's, from the electrostatic potential at the deep atoms of each side, so that it includes any band bending in the first 1 to 2 nm. The barrier for holes changes by as much the other way. A barrier lies between the Fermi level and a band edge of bulk Si₀.₅Ge₀.₅, and is negative where the Fermi level is in that band. Se was also tried in place of Co or as an interstitial, with DFT only where the potential put that near the lowest. Sites that replace different atoms are compared at the chemical potentials that the crystals Si, Ge and CoSi₂ set.", "warnings": ["In r²SCAN the fit leaves CoSi₂ under a mean tension of 6.9 GPa, which can move a misfitting dopant's energy there by tenths of an eV from a relaxed film's.", "Some of these results are doubtful; see the notes after them."], "dopant_density_in_1e14_per_cm2": 1.62, "segregation_energy_eV": {"from the interior of Si₀.₅Ge₀.₅": {"r2SCAN": -1.36, "HSE06": -1.49}, "from the interior of CoSi₂": {"r2SCAN": -1.13, "HSE06": -0.82}}, "electron_barrier_shift_eV": {"r2SCAN": 0.08, "HSE06": 0.05}, "lowest_site_at_the_interface": {"relaxed_in": "r2SCAN", "place": "the first atomic layer of CoSi₂", "sort": "in place of Si", "height_over_the_boundary_A": 0.3, "neighbours": "3 Si at 2.48 to 2.66 Å and 1 Ge at 2.85 Å", "replaces_atom": 101}, "partition_energy_eV": {"inside CoSi₂ less inside Si₀.₅Ge₀.₅": {"r2SCAN": -0.23, "HSE06": -0.67}}, "barriers_eV": {"r2SCAN": {"clean": {"for electrons": 0.4, "for holes": 0.2}, "doped": {"for electrons": 0.48, "for holes": 0.12}}, "HSE06": {"clean": {"for electrons": 0.59, "for holes": 0.34}, "doped": {"for electrons": 0.64, "for holes": 0.29}}}, "at_a_lower_density_in_r2SCAN": {"dopant_density_in_1e14_per_cm2": 0.81, "segregation_energy_eV": {"from the interior of Si₀.₅Ge₀.₅": -1.38, "from the interior of CoSi₂": -0.92}, "electron_barrier_shift_eV": -0.18, "neighbours_at_the_interface": "3 Si at 2.37 to 2.57 Å and 1 Ge at 2.49 Å"}, "over_all_sorts_of_site_in_r2SCAN": {"lowest_sort": {"at the interface": "in place of Si", "inside Si₀.₅Ge₀.₅": "in place of Ge", "inside CoSi₂": "in place of Co"}, "segregation_energy_eV": {"from the interior of Si₀.₅Ge₀.₅": -1.36, "from the interior of CoSi₂": -1.07}, "electron_barrier_shift_eV": 0.08}, "sites": [{"relaxed_in": "r2SCAN", "place": "the interior of Si₀.₅Ge₀.₅", "sort": "in place of Ge", "height_over_the_boundary_A": -15.7, "neighbours": "2 Si at 2.52 to 2.53 Å and 2 Ge at 2.66 to 2.67 Å", "replaces_atom": 46, "counts_as_the_interface": false, "energy_eV": {"r2SCAN": 1.36, "HSE06": 1.49}, "raises_the_upper_ends_levels_against_the_lowers_by_eV": {"r2SCAN": 0.47}}, {"relaxed_in": "r2SCAN", "place": "the interior of Si₀.₅Ge₀.₅", "sort": "in place of Si", "height_over_the_boundary_A": -15.7, "neighbours": "2 Si at 2.54 to 2.57 Å and 2 Ge at 2.64 to 2.66 Å", "replaces_atom": 44, "counts_as_the_interface": false, "energy_eV": {"r2SCAN": 1.5}, "raises_the_upper_ends_levels_against_the_lowers_by_eV": {"r2SCAN": 0.5}}, {"relaxed_in": "r2SCAN", "place": "the seventh atomic layer of Si₀.₅Ge₀.₅", "sort": "in place of Si", "height_over_the_boundary_A": -8.8, "neighbours": "2 Si at 2.52 to 2.57 Å and 2 Ge at 2.63 to 2.68 Å", "replaces_atom": 55, "counts_as_the_interface": false, "energy_eV": {"r2SCAN": 1.46}, "raises_the_upper_ends_levels_against_the_lowers_by_eV": {"r2SCAN": 0.43}}, {"relaxed_in": "r2SCAN", "place": "the third atomic layer of Si₀.₅Ge₀.₅", "sort": "in place of Si", "height_over_the_boundary_A": -3.3, "neighbours": "2 Si at 2.40 to 2.49 Å and 1 Ge at 2.56 Å", "replaces_atom": 79, "largest_move_of_another_atom_A": 0.9, "counts_as_the_interface": true, "energy_eV": {"r2SCAN": 1.04, "HSE06": 1.09}, "electron_barrier_shift_eV": {"r2SCAN": -0.45, "HSE06": -0.62}}, {"relaxed_in": "r2SCAN", "place": "the first atomic layer of Si₀.₅Ge₀.₅", "sort": "in place of Ge", "height_over_the_boundary_A": -0.5, "neighbours": "3 Si at 2.35 to 2.63 Å and 1 Ge at 2.67 Å", "replaces_atom": 84, "counts_as_the_interface": true, "energy_eV": {"r2SCAN": 0.36}, "electron_barrier_shift_eV": {"r2SCAN": -0.34}}, {"relaxed_in": "r2SCAN", "place": "the first atomic layer of CoSi₂", "sort": "in place of Si", "height_over_the_boundary_A": 0.3, "neighbours": "3 Si at 2.48 to 2.66 Å and 1 Ge at 2.85 Å", "replaces_atom": 101, "counts_as_the_interface": true, "energy_eV": {"r2SCAN": 0.0, "HSE06": 0.0}, "electron_barrier_shift_eV": {"r2SCAN": 0.08, "HSE06": 0.05}}, {"relaxed_in": "r2SCAN", "place": "the second atomic layer of CoSi₂", "sort": "in place of Si", "height_over_the_boundary_A": 1.8, "neighbours": "2 Co at 2.35 to 2.36 Å and 1 Si at 2.37 Å", "replaces_atom": 86, "counts_as_the_interface": true, "energy_eV": {"r2SCAN": 0.4}, "electron_barrier_shift_eV": {"r2SCAN": -0.04}}, {"relaxed_in": "r2SCAN", "place": "the second atomic layer of CoSi₂", "sort": "in place of Si", "height_over_the_boundary_A": 1.8, "neighbours": "2 Co at 2.35 to 2.36 Å and 1 Si at 2.37 Å", "replaces_atom": 94, "counts_as_the_interface": true, "energy_eV": {"r2SCAN": 0.42}, "electron_barrier_shift_eV": {"r2SCAN": -0.04}}, {"relaxed_in": "r2SCAN", "place": "the interior of CoSi₂", "sort": "in place of Co", "height_over_the_boundary_A": 8.3, "neighbours": "8 Si at 2.61 to 2.65 Å", "replaces_atom": 131, "counts_as_the_interface": false, "energy_eV": {"r2SCAN": 1.07}}, {"relaxed_in": "r2SCAN", "place": "the interior of CoSi₂", "sort": "in place of Si", "height_over_the_boundary_A": 9.5, "neighbours": "4 Co at 2.34 to 2.35 Å", "replaces_atom": 135, "counts_as_the_interface": false, "energy_eV": {"r2SCAN": 1.13, "HSE06": 0.82}}], "change_in_an_electrons_potential_energy": {"about": "In r²SCAN, with the dopant on that lowest site: the median over the other atoms in slices of 4 Å, against the deep atoms of Si₀.₅Ge₀.₅.", "height_over_the_boundary_A": [-29, -25, -22, -19, -14, -10, -6, -2, 2, 6, 10, 13], "eV": [0.0, 0.0, 0.0, 0.0, 0.0, 0.0, 0.0, -0.01, -0.12, -0.11, -0.07, -0.08]}, "structures": {"about": "Cartesian positions in Å, both relaxed in r²SCAN. The doped one has the lowest site at the interface, and began from PET-MAD's relaxed structure. Atoms count from 1.", "cell": [[5.5488, 5.5488, 0.0], [-5.5488, 5.5488, 0.0], [0.0, 0.0, 58.5218]], "boundary_z": 37.38, "held_atoms": [1, 2, 3, 5, 17, 18, 19, 21, 33, 34, 35, 36, 37, 38, 39, 40, 140, 141, 142, 148, 149, 150, 156, 157, 158, 164, 165, 166], "clean": ["Si -1.168 4.295 7.867", "Ge 1.553 7.168 7.828", "Si -0.082 8.240 9.183", "Si -1.411 6.861 10.554", "Ge -2.792 5.506 9.125", "Ge 1.311 9.671 10.528", "Si 5.502 5.513 11.938", "Si -1.378 9.678 13.321", "Ge -2.764 8.304 11.919", "Ge 1.336 1.368 13.312", "Si -0.050 2.745 14.710", "Si 4.167 6.909 16.096", "Ge 2.784 5.526 14.701", "Ge 1.335 4.140 16.093", "Si -0.050 5.525 17.485", "Ge 2.783 8.302 17.483", "Si -1.167 9.845 7.867", "Ge 1.554 1.619 7.828", "Si -0.081 2.692 9.183", "Si 4.139 6.861 10.554", "Ge 2.757 5.506 9.125", "Ge 1.312 4.122 10.528", "Si -0.046 5.514 11.938", "Si -1.378 4.130 13.321", "Ge 2.785 8.304 11.919", "Ge 1.336 6.917 13.312", "Si -0.050 8.294 14.710", "Si -1.382 6.909 16.096", "Ge -2.765 5.526 14.701", "Ge 1.335 9.689 16.093", "Si 5.499 5.525 17.485", "Ge -2.765 8.302 17.483", "H -0.083 5.286 7.658", "H -1.570 3.881 6.498", "H 1.099 6.715 6.441", "H 2.569 8.284 7.572", "H -1.569 9.432 6.498", "H -0.082 10.836 7.658", "H 2.572 2.734 7.573", "H 1.099 1.168 6.441", "Si -1.381 4.140 18.874", "Ge 1.334 6.916 18.873", "Si -0.050 8.304 20.263", "Si -1.382 6.918 21.651", "Ge -2.766 5.530 20.262", "Ge 1.334 9.693 21.653", "Si 5.498 5.534 23.042", "Si -1.382 9.697 24.431", "Ge -2.765 8.307 23.041", "Ge 1.333 1.373 24.431", "Si -0.049 2.764 25.820", "Si 4.166 6.925 27.204", "Ge 2.780 5.534 25.820", "Ge 1.334 4.151 27.216", "Si -0.056 5.545 28.598", "Ge -2.761 2.760 28.600", "Si -1.381 9.689 18.874", "Ge 1.334 1.367 18.873", "Si -0.050 2.755 20.263", "Si 4.167 6.918 21.652", "Ge 2.783 5.530 20.262", "Ge 1.334 4.145 21.653", "Si -0.051 5.534 23.042", "Si -1.382 4.148 24.431", "Ge 2.784 8.307 23.041", "Ge 1.333 6.922 24.431", "Si -0.049 8.313 25.820", "Si -1.383 6.925 27.204", "Ge -2.768 5.534 25.820", "Ge 1.334 9.699 27.216", "Si 5.493 5.545 28.598", "Ge -2.761 8.309 28.600", "Si -1.382 4.156 29.988", "Ge 1.332 6.929 29.989", "Si -0.039 8.332 31.377", "Si -1.385 6.933 32.724", "Ge -2.782 5.529 31.378", "Ge 1.334 9.704 32.811", "Si 5.463 5.586 34.149", "Si 4.172 4.173 35.545", "Ge -2.724 8.289 34.161", "Ge 1.326 1.393 35.547", "Si 0.040 2.882 36.912", "Ge 2.626 5.392 36.900", "Si -3.279 5.077 39.275", "Si 5.376 5.679 39.401", "Co 1.346 6.929 40.480", "Si 2.763 8.290 41.833", "Si -0.056 8.303 41.805", "Co 1.348 4.157 43.040", "Si 2.729 5.538 44.360", "Si -0.033 5.538 44.366", "Si 0.428 8.790 39.238", "Si -2.690 8.188 39.405", "Co -1.428 4.158 40.479", "Si -0.069 5.572 41.832", "Si -2.796 5.562 41.812", "Co 4.122 6.932 43.100", "Si -0.033 2.777 44.358", "Si 2.729 8.325 44.367", "Si -1.434 6.941 37.823", "Si -1.382 9.705 29.988", "Ge 1.332 1.381 29.989", "Si -0.039 2.783 31.377", "Si -1.385 1.384 32.724", "Ge 2.767 5.529 31.377", "Ge 1.334 4.155 32.811", "Si -0.085 5.586 34.149", "Si -1.376 4.173 35.545", "Ge -2.724 2.740 34.161", "Ge 1.327 6.942 35.547", "Si 0.040 8.430 36.912", "Ge -2.923 5.392 36.900", "Si 2.270 5.076 39.275", "Si -0.173 5.679 39.401", "Co 1.346 1.380 40.480", "Si -2.786 8.290 41.833", "Si -0.056 2.754 41.805", "Co 1.348 9.706 43.040", "Si -2.820 5.538 44.360", "Si 5.515 5.538 44.366", "Si 0.428 3.241 39.238", "Si 2.859 8.188 39.405", "Co 4.121 4.158 40.479", "Si 5.480 5.572 41.832", "Si 2.753 5.562 41.812", "Co -1.427 6.932 43.100", "Si -0.033 8.325 44.358", "Si 2.729 2.776 44.367", "Si 4.115 6.941 37.823", "Co -1.427 4.157 45.639", "Co 1.348 1.383 45.639", "Co 1.348 6.932 45.639", "Co 4.122 4.157 45.639", "Si -0.037 5.542 46.917", "Si -2.815 5.543 46.927", "Co 4.122 6.932 48.193", "Si -0.040 2.770 49.479", "Si 2.735 8.318 49.486", "Co 4.122 4.157 50.751", "Si 5.509 5.544 52.022", "Si 2.734 5.544 52.022", "Si 2.732 2.773 46.917", "Si -0.038 2.771 46.927", "Co 1.347 9.706 48.196", "Si -2.814 5.545 49.479", "Si 5.508 5.545 49.486", "Co 1.347 6.932 50.751", "Si 2.735 8.318 52.022", "Si -0.041 8.318 52.022", "Si 2.732 8.321 46.917", "Si -0.038 8.320 46.927", "Co 1.347 4.157 48.196", "Si 2.735 5.545 49.479", "Si -0.041 5.545 49.486", "Co 1.347 1.383 50.751", "Si 2.735 2.769 52.022", "Si -0.041 2.770 52.022", "Si 5.511 5.542 46.917", "Si 2.733 5.543 46.927", "Co -1.427 6.932 48.193", "Si -0.040 8.319 49.479", "Si 2.735 2.769 49.486", "Co -1.427 4.157 50.751", "Si -0.040 5.544 52.022", "Si -2.815 5.544 52.022"], "doped": ["Si -1.168 4.295 7.886", "Ge 1.553 7.168 7.846", "Si -0.082 8.240 9.202", "Si -1.411 6.860 10.573", "Ge -2.792 5.506 9.144", "Ge 1.311 9.670 10.546", "Si 5.501 5.512 11.955", "Si -1.380 9.677 13.338", "Ge -2.765 8.303 11.936", "Ge 1.335 1.366 13.329", "Si -0.052 2.743 14.727", "Si 4.164 6.906 16.113", "Ge 2.781 5.523 14.718", "Ge 1.332 4.137 16.109", "Si -0.054 5.521 17.501", "Ge 2.780 8.298 17.499", "Si -1.167 9.845 7.886", "Ge 1.554 1.619 7.847", "Si -0.081 2.692 9.202", "Si 4.138 6.861 10.572", "Ge 2.757 5.507 9.143", "Ge 1.312 4.122 10.546", "Si -0.048 5.512 11.955", "Si -1.380 4.128 13.338", "Ge 2.784 8.303 11.936", "Ge 1.335 6.915 13.329", "Si -0.052 8.292 14.727", "Si -1.384 6.906 16.113", "Ge -2.768 5.523 14.718", "Ge 1.332 9.686 16.109", "Si 5.495 5.521 17.502", "Ge -2.769 8.298 17.498", "H -0.083 5.286 7.677", "H -1.570 3.881 6.517", "H 1.099 6.715 6.460", "H 2.569 8.284 7.591", "H -1.569 9.432 6.517", "H -0.082 10.836 7.677", "H 2.572 2.734 7.592", "H 1.099 1.168 6.460", "Si -1.385 4.136 18.890", "Ge 1.330 6.912 18.888", "Si -0.055 8.298 20.279", "Si -1.387 6.912 21.667", "Ge -2.771 5.525 20.277", "Ge 1.329 9.688 21.667", "Si 5.491 5.527 23.055", "Si -1.388 9.690 24.446", "Ge -2.771 8.300 23.058", "Ge 1.326 1.365 24.446", "Si -0.057 2.755 25.835", "Si 4.159 6.917 27.220", "Ge 2.774 5.527 25.834", "Ge 1.326 4.142 27.228", "Si -0.066 5.537 28.606", "Ge -2.768 2.749 28.620", "Si -1.386 9.684 18.890", "Ge 1.330 1.363 18.888", "Si -0.055 2.750 20.279", "Si 4.162 6.912 21.665", "Ge 2.777 5.524 20.278", "Ge 1.329 4.139 21.669", "Si -0.058 5.527 23.058", "Si -1.390 4.139 24.446", "Ge 2.778 8.300 23.055", "Ge 1.328 6.916 24.445", "Si -0.055 8.306 25.834", "Si -1.391 6.917 27.212", "Ge -2.779 5.524 25.835", "Ge 1.325 9.690 27.236", "Si 5.482 5.537 28.618", "Ge -2.769 8.298 28.607", "Si -1.387 4.151 30.001", "Ge 1.318 6.916 30.003", "Si -0.050 8.321 31.390", "Si -1.395 6.924 32.739", "Ge -2.790 5.521 31.390", "Ge 1.325 9.695 32.820", "Si 5.447 5.592 34.138", "Si 4.192 4.165 35.553", "Ge -2.721 8.264 34.202", "Ge 1.329 1.351 35.570", "Si 0.030 2.872 36.904", "Ge 2.638 5.403 36.896", "Si -3.219 5.139 39.276", "Si 5.399 5.668 39.401", "Co 1.317 6.937 40.454", "Si 2.762 8.304 41.827", "Si -0.059 8.302 41.823", "Co 1.353 4.162 43.053", "Si 2.740 5.549 44.361", "Si -0.029 5.540 44.378", "Si 0.383 8.750 39.270", "Si -2.686 8.201 39.416", "Co -1.419 4.199 40.451", "Si -0.061 5.574 41.859", "Si -2.788 5.570 41.825", "Co 4.128 6.938 43.066", "Si -0.034 2.775 44.359", "Si 2.737 8.324 44.363", "Se -1.438 6.948 37.679", "Si -1.397 9.691 30.002", "Ge 1.327 1.375 30.001", "Si -0.040 2.781 31.390", "Si -1.396 1.370 32.702", "Ge 2.742 5.504 31.392", "Ge 1.320 4.139 32.860", "Si -0.118 5.581 34.187", "Si -1.426 4.166 35.566", "Ge -2.725 2.714 34.146", "Ge 1.307 6.951 35.556", "Si 0.361 8.741 36.876", "Ge -3.323 4.984 36.843", "Si 2.274 5.080 39.269", "Si -0.159 5.678 39.413", "Co 1.387 1.388 40.451", "Si -2.784 8.297 41.860", "Si -0.042 2.769 41.793", "Co 1.352 9.710 43.038", "Si -2.820 5.538 44.369", "Si 5.514 5.547 44.363", "Si 0.435 3.247 39.228", "Si 2.848 8.214 39.405", "Co 4.125 4.132 40.457", "Si 5.494 5.571 41.826", "Si 2.748 5.560 41.804", "Co -1.424 6.935 43.114", "Si -0.026 8.333 44.367", "Si 2.730 2.780 44.379", "Si 4.116 6.944 37.849", "Co -1.425 4.157 45.639", "Co 1.347 1.384 45.640", "Co 1.355 6.936 45.639", "Co 4.127 4.164 45.639", "Si -0.035 5.546 46.921", "Si -2.814 5.544 46.924", "Co 4.123 6.933 48.196", "Si -0.039 2.771 49.479", "Si 2.736 8.318 49.487", "Co 4.122 4.157 50.751", "Si 5.509 5.544 52.022", "Si 2.734 5.544 52.022", "Si 2.736 2.774 46.921", "Si -0.040 2.770 46.923", "Co 1.349 9.708 48.197", "Si -2.812 5.547 49.479", "Si 5.508 5.546 49.487", "Co 1.347 6.932 50.751", "Si 2.735 8.318 52.022", "Si -0.041 8.318 52.022", "Si 2.738 8.321 46.920", "Si -0.036 8.322 46.924", "Co 1.349 4.159 48.194", "Si 2.736 5.546 49.479", "Si -0.040 5.545 49.485", "Co 1.347 1.383 50.751", "Si 2.735 2.769 52.022", "Si -0.041 2.770 52.022", "Si 5.511 5.548 46.920", "Si 2.738 5.548 46.924", "Co -1.425 6.933 48.193", "Si -0.039 8.320 49.479", "Si 2.735 2.770 49.485", "Co -1.427 4.157 50.751", "Si -0.040 5.544 52.022", "Si -2.815 5.544 52.022"]}, "notes_on_the_results": {"warnings": ["On some of the other sites r²SCAN's Fermi level reaches a band edge, which limits their shifts.", "The cell is so narrow that on a main site, in r²SCAN, Se presses one of its neighbours to 2.59 Å from one of its copy's, against 3.60 Å in the clean cell. So the results may be far from a lone dopant's.", "In r²SCAN the segregation energy from CoSi₂ changes by +0.21 eV at the lower density, so the main value isn't a lone dopant's."]}, "run_times": ["r²SCAN relaxation in our DFT code, 23 runs (166 atoms): 219 to 1,036 s each on 16 vCPUs (AMD EPYC, Intel Xeon).", "search of the dopant's sites with the learned potential PET-MAD (166 atoms): 934 s on 16 vCPUs (AMD EPYC).", "r²SCAN single point in our DFT code, 28 runs (2 to 166 atoms): 5 to 806 s each on 16 vCPUs (AMD EPYC).", "HSE06 single point in our DFT code, 10 runs (166 atoms): 184 to 507 s each on 32 vCPUs (AMD EPYC).", "HSE06 single point in our DFT code, 2 runs (2 atoms): 6 to 7 s each on 16 vCPUs (AMD EPYC).", "r²SCAN relaxation in our DFT code, 5 runs (332 atoms): 211 to 747 s each on 32 vCPUs (AMD EPYC).", "r²SCAN single point in our DFT code, 4 runs (332 atoms): 198 to 738 s each on 32 vCPUs (AMD EPYC).", "r²SCAN band edges of a bulk crystal in our DFT code, 2 runs (4 atoms): 8 to 9 s each on 16 vCPUs (AMD EPYC).", "HSE06 band edges of a bulk crystal in our DFT code (4 atoms): 20 s on 16 vCPUs (AMD EPYC)."]}